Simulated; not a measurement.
{"formula": "CaNiAl9", "space_group": "P6_3/mmc", "property": "surface energy and work function", "of": {"face": "(0 0 0 1)", "terminations": ["3 Al, with 3 Al at 0.26 Å beneath it as cut", "CaNiAl3, with 3 Al at 1.85 Å beneath it as cut"]}, "method": {"name": "r²SCAN on a slab", "program": "dft", "known_error": "In our r²SCAN tests, work functions were 0.2 eV too low on average and up to 0.7 (37 faces of 16 crystals), and five elements' mean surface energies within 21% of measurement; compounds' are untested."}, "notes": ["The slab has no spin, so any moment that Ni would take up at the face is left out.", "The surface stress is rough: in our test on one face of a metal, it went from 0.8 to 1.9 N/m with the mesh and the thickness.", "The cut breaks 24.5 Al–Al (2.74 to 2.85 Å), 12.3 Ca–Al (3.29 to 3.44 Å), 6.1 Ni–Al (2.46 Å) and 2.0 Ca–Ca (3.95 Å) bonds per nm², for the two new faces together.", "The slab's two sides differ, so its energy and stress are their means, and any pair of numbers is in the order of the terminations.", "The slab is bare and stoichiometric. A learned potential (PET-OMat) chose its cut and starting positions, from which r²SCAN relaxed it, with its middle held. A reconstruction may have been missed, and no other thickness was tried."], "structure": {"cell": {"a": 7.516, "c": 7.907}, "sites": [["Ca", "2b", 0, 0, 0.25], ["Ni", "2c", "1/3", "2/3", 0.25], ["Al", "6h", 0.5229, 0.0458, 0.25], ["Al", "12k", 0.2088, 0.4176, 0.0163]], "relaxed_in": "r²SCAN", "starting_structure": "a calculated one from the Materials Project", "slab": {"atoms": 44, "thickness_A": 15.8, "surface_cell": {"a": 7.52, "b": 7.52, "gamma": 120.0}}}, "values": {"mean_surface_energy_J_per_m2": 1.15, "work_function_eV": [4.3, 4.08], "mean_tensile_surface_stress_averaged_over_directions_N_per_m": 2.7, "outer_atoms_move_out_from_slab_middle_A": [{"Al": 0.03}, {"Ca": -0.11, "Ni": -0.04, "Al": 0.08}]}, "ground_state": {"method": "r²SCAN", "program": "dft", "energy_above_hull_meV_per_atom": 2, "magnetic_order": "none"}, "run_times": {"this_property": ["The learned potential PET-OMat, first guess at the structure, which DFT may not use (22 atoms): 9 s on 4 vCPUs (AMD EPYC).", "The learned potential PET-OMat, screening and relaxations of candidate slabs, 3 runs (at most 112 atoms): from 2.3 min (1 face) to 9.2 min (12 faces) on 16 vCPUs (AMD EPYC), summing to 15 min.", "r²SCAN relaxation in a fixed cell, 4 runs (25 k-points, cell with vacuum, 5 steps): from 31 s (44 atoms) to 44 s (66 atoms) on 16 vCPUs (AMD EPYC), summing to 2.4 min.", "r²SCAN single point, 7 runs: from 13 s (22 atoms, 576 k-points) to 64 s (66 atoms, 64 k-points, cell with vacuum) on 16 vCPUs (AMD EPYC), summing to 4.6 min.", "Together these used 5.8 vCPU-hours.", "These runs were for 4 cuts of its faces together."]}}